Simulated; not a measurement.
{"formula": "Ti2GeSi3", "space_group": "C222_1", "property": "dilute substitutional solute", "of": {"solute": "Ga"}, "method": {"name": "r²SCAN supercell, relaxed in a fixed cell and corrected for its strain", "program": "dft", "known_error": "In pure non-magnetic metals, plain r²SCAN missed 22 measured heats of solution by 0.13 eV on average and up to 0.5, 32 changes of volume by 0.6 Å³ and up to 3.8, with transition metals' the worst, and 18 bindings with a vacancy by 0.07 eV and up to 0.2, and all three heats at saturation were 0.3 to 0.7 eV too high; no compound was checked."}, "notes": ["One atom of Ga took the place of one of Ge or Si or Ti in a supercell of 48 atoms that repeats every 9.6 Å, and the atoms were relaxed in the fixed cell. Each of five unlike sites was calculated.", "No site between the atoms was calculated. Each relaxation kept its starting symmetry, so a lower form with less would have been missed. Zero-point motion and the entropy of vibrations are left out.", "An element's sites are numbered in the order in which the structure lists them."], "structure": {"cell": {"a": 4.843, "b": 8.335, "c": 8.581}, "sites": [["Ti", "4a", 0.2472, 0, 0], ["Ti", "4b", 0, 0.751, 0.25], ["Ge", "4b", 0, 0.4146, 0.25], ["Si", "4b", 0, 0.0873, 0.25], ["Si", "8c", 0.244, 0.1638, 0.4968]], "relaxed_in": "r²SCAN", "starting_structure": "an ordered model of a disordered alloy, made by putting other elements into a structure from the Materials Project or the Crystallography Open Database and relaxing it with the learned potential PET-OMat"}, "values": {"replaces": "Ge", "heat_of_solution_from_its_element_eV": 0.11, "chemical_potential_of_the_replaced_atom_for_that_heat_from_its_element_eV": 0.0, "heat_of_solution_at_saturation_eV": 0.11, "change_of_volume_Å3_per_solute_atom": 0.9}, "ground_state": {"method": "r²SCAN", "program": "dft", "energy_above_hull_meV_per_atom": 65, "magnetic_order": "none"}, "notes_on_the_results": {"notes": ["Its heat of solution on Ge is 0.11 eV, counted from α-Ga (space group Cmce). That is for the growth of the host that favours the solute most, with a chemical potential, counted from the element at 0 K, of 0.00 eV for Ge, in equilibrium with solid TiSi₂ from the Materials Project and solid TiSi from the Materials Project. It would be 0.29 eV on Si2, 0.33 eV on Si1, 2.53 eV on Ti1 and 2.54 eV on Ti2, in the growth that favours each. None of the compounds of Ga that were calculated would form first in that growth, so the heat at saturation is the same. The higher that is, the less dissolves. The host lies 65 meV per atom above its competing phases, which set the chemical potentials. Its own atoms' are on average that much higher, and one element's may be several times that, which would shift the heats.", "Relaxing moves the nearest atoms: 5 Ti by 0.02 Å outwards on average; 5 Si by 0.03 Å inwards on average. By the cell's stress and the host's bulk modulus, each atom of Ga would swell the crystal by 0.9 Å³, or 6% of a mean atom's volume. No moment was put on the solute."]}, "run_times": {"this_property": ["Choice of a supercell: 3 s on 16 vCPUs (AMD EPYC).", "r²SCAN single point, 13 runs: from 13 s (12 atoms, 864 k-points) to 3.8 min (48 atoms, 6×6×6 k-mesh) on 16 vCPUs (AMD EPYC), summing to 18 min.", "r²SCAN relaxation in a fixed cell, 10 runs (48 atoms, 3×3×3 k-mesh): from 30 s (4 steps) to 52 s (5 steps) on 16 vCPUs (AMD EPYC), summing to 6.7 min.", "Together these used 6.6 vCPU-hours.", "Its runs, timed or not, include those on the perfect crystal, but not any shared ones behind its elements' energies and its competing phases."]}}